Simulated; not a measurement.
{"formula": "SnSe", "space_group": "Cmcm", "property": "self-trapping of a carrier as a small polaron", "of": {"carrier": "hole"}, "method": {"name": "r²SCAN+rVV10 supercell at one k-point, searched from several distortions in PBEsol, with the carrier's self-interaction avoided by taking its energy from an orbital of the distorted, neutral cell and its forces from a run with a twentieth of it", "program": "VASP 6.6.1, with our DFT code for the permittivities", "known_error": "In 34 cases in oxides and halides, of which only three were free holes, it agreed with measurement on whether a carrier traps itself."}, "notes": ["A starting distortion around a single atom was calculated for Se and Sn.", "The values leave out spin–orbit coupling.", "The remaining notes are on the crystal's structure and ground state.", "A real form can lie above another if it is made at high pressure or temperature. DFT can also misrank two forms, as r²SCAN puts rutile above anatase, and hcp Co above bcc."], "caution": "Some of these results are doubtful; see the notes after them.", "values": {"trapping_energy_eV": 0.0}, "structure": {"cell": {"a": 4.249, "b": 11.787, "c": 4.224}, "sites": [["Sn", "4c", 0, 0.1252, 0.25], ["Se", "4c", 0, 0.3547, 0.25]], "relaxed_in": "r²SCAN+rVV10", "starting_structure": "a measured one from the Crystallography Open Database"}, "ground_state": {"method": "r²SCAN+rVV10", "program": "our DFT code", "energy_above_hull_meV_per_atom": 20, "magnetic_order": "none"}, "notes_on_the_results": {"notes": ["By its imaginary polar vibration the perfect crystal would distort at 0 K, and these numbers are for the undistorted form.", "The supercell has 48 atoms, and its images lie 11.8 Å apart. In that cell, at one mean-value k-point, away from Γ, VASP relaxed four starting distortions with PBEsol, in which none bound the hole, and then the likeliest of them with r²SCAN+rVV10. In r²SCAN+rVV10, at that k-point, the undistorted cell's highest filled orbital is 73% on Se and 27% on Sn, counting only what lies within spheres about the atoms.", "No self-trapped hole was found. From the likeliest starting structure it spread too far to count as localised in both functionals, even when the forces that it exerts on the atoms were artificially increased. So the trapping energy is given as 0. A large polaron, wider than the cell, isn't ruled out.", "The remaining notes are on the crystal's structure and ground state.", "The crystal lies 20 meV per atom above another structure of this formula, one from the Materials Project in space group Pnma.", "In r²SCAN+rVV10, a gap as narrow as this crystal's is often half the real one, or less."]}, "run_times": {"this_property": ["Our DFT code, r²SCAN single point, 2 runs (4 atoms): 4 s (120 k-points) and 7 s (420 k-points) on 4 vCPUs (AMD EPYC).", "Our DFT code, r²SCAN single point with band energies, 3 runs (4 atoms, 216 k-points): from 7 s (bands at 203 k-points) to 7 s (bands at 24 k-points) on 4 vCPUs (AMD EPYC), summing to 21 s.", "Our DFT code, r²SCAN DFPT Γ-point phonons, permittivity and Born charges with their ground state (4 atoms, 420 k-points, 990-point k-mesh for the density and further k-points of its own for the field's response): 53 s on 16 vCPUs (AMD EPYC)."]}}